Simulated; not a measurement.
{"material": "amorphous Hf₇₄Sr₂₆ oxide", "nominal_atomic_percent": {"Hf": 27.01, "O": 63.5, "Sr": 9.49}, "how_its_cells_were_made": "The learned potential PET-MAD-S 1.6 cooled 6 melts of about 100 atoms (starting temperature 4300 to 4500 K) at 94 to 99 K/ps, with its pressure corrected to DFT's, to 45% of their starting temperature, and then to 300 K in a few ps. VASP, in r²SCAN+rVV10 without spin, then relaxed each glass's atoms and volume at 0 K. Springs kept the hot anions from pairing. So fast a quench leaves more disorder than a real glass has, and the composition may really crystallise or unmix.", "cell": "Number 2 of 6. One cell's values scatter about the glass's.", "atoms_in_the_cell": {"Hf": 27, "O": 64, "Sr": 10}, "structure": {"method": "A learned potential's quench, last relaxed in r²SCAN+rVV10 by our DFT code.", "cubic_cell_side_angstrom": 11.123, "positions_angstrom": {"Hf": [[5.06, 0.79, 8.78], [0.9, 6.92, 4.23], [0.79, 2.38, 8.73], [0.51, 4.84, 11.01], [10.45, 1.52, 6.0], [10.67, 4.16, 2.98], [6.13, 6.23, 10.75], [5.44, 0.17, 3.2], [9.31, 6.85, 1.36], [4.45, 8.13, 2.31], [1.89, 10.29, 4.07], [5.4, 2.59, 0.31], [7.34, 8.23, 8.52], [8.22, 1.46, 8.71], [10.41, 10.57, 9.7], [1.82, 10.39, 7.62], [9.05, 2.9, 0.21], [9.79, 9.45, 6.05], [7.54, 8.78, 3.28], [1.12, 4.24, 5.65], [3.53, 1.64, 6.21], [3.03, 5.22, 2.04], [3.63, 4.55, 9.76], [7.09, 1.01, 5.93], [4.24, 8.55, 9.72], [7.96, 2.26, 3.12], [6.6, 4.31, 8.04]], "O": [[4.27, 6.5, 9.73], [8.91, 0.13, 6.66], [8.69, 8.79, 1.52], [1.67, 4.88, 3.68], [1.5, 0.35, 2.54], [0.25, 2.71, 4.45], [9.14, 0.87, 10.61], [7.73, 2.65, 7.18], [6.65, 5.12, 6.29], [3.79, 3.81, 0.63], [8.66, 4.15, 3.54], [5.77, 4.3, 10.2], [0.15, 9.99, 0.18], [6.29, 8.22, 10.43], [9.02, 9.62, 4.25], [5.96, 9.52, 2.11], [1.92, 6.1, 6.03], [2.45, 8.85, 8.82], [11.1, 3.35, 7.08], [2.24, 5.85, 0.13], [1.28, 0.47, 9.4], [7.64, 5.98, 0.83], [8.8, 1.66, 4.83], [4.92, 6.35, 1.34], [10.24, 1.29, 8.27], [2.26, 9.39, 5.94], [0.83, 8.82, 3.34], [8.29, 8.25, 6.77], [5.76, 7.61, 3.9], [3.78, 9.72, 3.43], [8.21, 3.35, 9.55], [6.36, 10.46, 4.88], [5.46, 8.57, 7.99], [6.8, 0.15, 7.92], [7.23, 6.21, 8.86], [10.67, 6.67, 10.81], [3.52, 8.75, 0.56], [6.51, 1.45, 10.13], [9.74, 2.19, 2.07], [10.85, 7.75, 5.73], [8.35, 6.96, 3.28], [6.21, 1.9, 4.2], [1.18, 3.89, 1.54], [4.61, 1.22, 1.62], [4.57, 4.43, 7.95], [0.15, 10.96, 5.29], [9.83, 4.61, 1.02], [3.76, 11.05, 7.45], [10.98, 6.38, 2.49], [10.72, 5.29, 4.82], [10.88, 3.0, 10.35], [2.78, 7.08, 2.97], [1.61, 1.33, 6.97], [3.6, 0.75, 4.51], [4.33, 4.4, 3.26], [5.33, 1.94, 6.9], [11.04, 9.6, 7.91], [7.14, 3.05, 1.3], [8.68, 9.49, 9.44], [1.67, 4.26, 9.18], [2.93, 3.39, 5.58], [7.45, 0.38, 2.42], [4.66, 10.51, 10.09], [3.96, 2.25, 9.71]], "Sr": [[10.21, 10.82, 2.32], [6.55, 5.29, 2.93], [2.62, 2.43, 3.04], [7.15, 10.37, 0.18], [2.61, 0.05, 0.33], [4.34, 5.31, 5.59], [1.25, 8.01, 0.93], [0.85, 7.21, 7.92], [8.67, 6.09, 5.52], [4.69, 9.05, 5.82]]}}, "density": {"method": "The volume that VASP's r²SCAN+rVV10 gave after the learned potential's quench.", "known_error": "It was 4% from the measured density (root mean square) in 45 oxide glasses and dense films.", "g_per_cm3": 8.11}, "thermal_conductivity": {"method": "Calculated by the harmonic theory of Allen and Feldman, in r²SCAN+rVV10 without spin, by our plane-wave PAW DFT code. That relaxed the cell's atoms again at its volume, to 0.003 eV/Å, and found its force constants by perturbation theory, at 500 eV and Γ. They were interpolated to 4×4×4 wavevectors, with the long-ranged forces of the Born charges. A mode's diffusivity sums its couplings to the others by the heat flux, and we gave that sum's delta function a Gaussian's standard deviation of 1 meV, which is four spacings of the lower half of the modes. The modes have Bose–Einstein statistics, and the structure is frozen at every temperature. Anharmonicity, the long free paths of sound waves, any electrons' heat and a film's interfaces are left out.", "known_error": "It usually reads low, and it failed its check on films. For about 55 bulk oxide glasses at room temperature, it gave a median 0.8 of the measured value, and 0.65 to 1.1 for eight in ten. About a quarter of those were measured as diffusivities, which we multiplied by our own heat capacities. For 19 oxide and nitride films the median was 0.8 too, but that range was 0.5 to 1.6, and it predicted the changes between one laboratory's films no better than assuming none. In–Zn and In–Ga–Zn oxides read 0.45 to 0.75, and no oxide of Hf or Zr could be checked. Other temperatures are nearly unchecked, and the cold values can be much lower still, as Si₃N₄'s was at 100 K.", "at_300_k_w_per_m_k": 0.733, "along_x_y_and_z_at_300_k_w_per_m_k": [0.76, 0.708, 0.733], "by_temperature_w_per_m_k": {"100 K": 0.383, "150 K": 0.518, "200 K": 0.616, "250 K": 0.685, "300 K": 0.733, "400 K": 0.792, "500 K": 0.825, "600 K": 0.844}}, "dielectric_response": {"method": "Perturbation theory in r²SCAN+rVV10 by our DFT code, on a shifted 2×2×2 mesh, with the ions' part from the harmonic modes at Γ. One soft mode can dominate that part in a cell.", "known_error": "These weren't themselves checked against measurements. In 356 oxide cells both constants were a median 2% above those of a method in VASP, whose static constant erred by about 25% against measured oxides. That one was 1.6 to 1.8 times too high for five of nine films with much La or Zr, and only 0.4 to 0.6 of the four highest measured constants, those of Nb₂O₅, SrTa₂O₆, LaLuO₃ and a bismuth borate.", "electronic_dielectric_constant": 3.99, "static_dielectric_constant": 16.7, "mean_born_charges_e": {"Hf": 4.81, "O": -2.43, "Sr": 2.58}}, "run_times": ["r²SCAN+rVV10 relaxation, perturbation theory with a field and Allen–Feldman sums in our DFT code (101 atoms): 824 s on 16 vCPUs (AMD EPYC)."]}